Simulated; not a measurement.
{"formula": "MoIr2Al8", "space_group": "Immm", "property": "electric field gradients and quadrupole couplings", "method": {"name": "r²SCAN", "program": "dft", "known_error": "These runs use the DFT code's usual PAW data, as the ground state did."}, "notes": ["The gradients are for atoms at rest. Vzz is the tensor's principal value of largest size. A coupling is the size of eQVzz/h, for the isotope's tabulated quadrupole moment Q (Stone, IAEA, INDC(NDS)-0833, 2021). A site's number counts its element's sites in the structure's order.", "Spin–orbit coupling is left out, which can move the gradients at and beside Ir. In our tests it moved some heavy elements' by next to nothing, and Bi's in Bi₂Se₃ by over half.", "The gradients are those of the magnetic state, whose order, uneven filling of the orbitals or slight distortion can give a site a gradient or an asymmetry that the structure's symmetry forbids. Where it makes a site's atoms differ, the largest is given. An NQR line leaves out the hyperfine field of that order, which would split it.", "The remaining notes are on the crystal's structure and ground state.", "r²SCAN can give a metal moments that are too large, or that the real one lacks, and can choose the wrong order."], "caution": "Some of these results are doubtful; see the notes after them.", "structure": {"cell": {"a": 4.043, "b": 7.453, "c": 11.008}, "sites": [["Mo", "2a", 0, 0, 0], ["Ir", "4i", 0, 0, 0.2987], ["Al", "4h", 0, 0.1876, 0.5], ["Al", "4j", 0.5, 0, 0.1501], ["Al", "8l", 0, 0.2801, 0.1598]], "relaxed_in": "r²SCAN", "starting_structure": "a calculated one from the Alexandria database"}, "values": {"sites": {"Mo": {"Vzz_1e21_V_per_m2": -3.51, "asymmetry": 0.47, "isotope": "95Mo", "quadrupole_coupling_size_MHz": 1.87, "highest_NQR_line_MHz": 0.539}, "Ir": {"Vzz_1e21_V_per_m2": 15.3, "asymmetry": 0.99, "isotope": "191Ir", "quadrupole_coupling_size_MHz": 303, "highest_NQR_line_MHz": 174}, "Al1": {"Vzz_1e21_V_per_m2": -2.09, "asymmetry": 0.54, "isotope": "27Al", "quadrupole_coupling_size_MHz": 7.43, "highest_NQR_line_MHz": 2.12}, "Al2": {"Vzz_1e21_V_per_m2": 4.91, "asymmetry": 0.4, "isotope": "27Al", "quadrupole_coupling_size_MHz": 17.4, "highest_NQR_line_MHz": 5.07}, "Al3": {"Vzz_1e21_V_per_m2": 1.77, "asymmetry": 0.8, "isotope": "27Al", "quadrupole_coupling_size_MHz": 6.26, "highest_NQR_line_MHz": 1.71}}}, "ground_state": {"method": "r²SCAN", "program": "dft", "energy_above_hull_meV_per_atom": 12, "magnetic_order": "ferromagnetic", "kind_of_order_is_decided_in_this_method": false}, "notes_on_the_results": {"notes": ["By Löwdin's projections in the DFT code, Ir's d orbitals hold 8.18 electrons, and dxy + dx²−y² − (dxz + dyz)/2 − dz² is +0.07, with z along the axis of Vzz. These counts move charge from anions to cations, so they compare only between sites with like neighbours, and to about 0.03 electron. A positive imbalance makes Vzz more positive, but uneven p orbitals, which aren't counted, often outweigh it.", "The gradient at Ir is less sure than the known error says.", "At Mo, Al1, Al2 and Al3, a coarser mesh of k-points may change the gradient by up to a quarter, or by 0.04 × 10²¹ V/m² where it is small.", "Where the asymmetry is near 1, Vzz's sign and axis say little.", "The remaining notes are on the crystal's structure and ground state.", "The magnetic order is undecided, since the lowest states are too close to rank with confidence."]}, "run_times": {"this_property": ["r²SCAN single point with electric field gradients (11 atoms, 1,152 k-points, spin-polarised): 3.9 min on 4 vCPUs (Intel Xeon).", "r²SCAN single point with electric field gradients on a coarser k-mesh as a check (11 atoms, 540 k-points, spin-polarised): 1.8 min on 4 vCPUs (Intel Xeon).", "r²SCAN single point (11 atoms, 576 k-points, spin-polarised): 24 s on 16 vCPUs (AMD EPYC).", "Together these used 29 vCPU-minutes."]}}